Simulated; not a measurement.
{"formula": "AgInSe2", "space_group": "Pna2_1", "property": "Seebeck coefficient against doping and temperature", "of": {"carriers": "electrons"}, "method": {"name": "Boltzmann equation at a constant relaxation time, on HSE06's bands with spin–orbit coupling, as our own script fitted them to its levels and r²SCAN's", "program": "The DFT code and BoltzTraP2 26.3.1", "known_error": "In our tests on 16 doped crystals with gaps under 1 eV in r²SCAN, it missed 66 measured coefficients by 20 μV/K in the median, and nine in ten by under 70. Our checks add no k-points between the lines that a note describes, so a value can occasionally be off by several times what they show, above all where many bands cross near an edge, as in a supercell."}, "notes": ["Each mass is that of one parabolic band with as many electrons and the same conductivity or Seebeck coefficient.", "The values without an axis are for grains of all orientations side by side.", "While one sign of carrier conducts, the coefficient depends on how the relaxation time changes with energy, and not on its length. The second set of values has scattering in proportion to the density of states, which in doped crystals missed measurements by more, nearly always falling short, and sometimes had the wrong sign.", "The highest power factor is sought among the dopings of 10¹⁷ to 10²¹ per cm³ that give the coefficient the carriers' own sign, and leave the Fermi level within 0.5 eV of the gap.", "Doping only moves the Fermi level in the static crystal's bands, which is crude at 10²¹ per cm³. Phonon drag and polarons are left out, and whether the crystal can be so doped or so heated isn't calculated.", "The remaining notes are on the crystal's structure and ground state.", "r²SCAN+rVV10 puts Cu's and Ag's filled d levels too high, so such a compound's gap is typically 0.6 to 1.1 eV too narrow, and can close."], "values": {"net_doping_per_cm3": [1e+18, 1e+19, 1e+20, 1e+21], "seebeck_coefficient_microvolt_per_K": {"300 K": [-211, -69, null, null], "600 K": [-299, -128, null, null], "900 K": [-356, -174, -61, null]}, "seebeck_coefficient_with_scattering_by_density_of_states_microvolt_per_K": {"300 K": [-163, -35, null, null], "600 K": [-243, -76, null, null], "900 K": [-293, -113, -11, null]}, "seebeck_coefficient_by_axis_microvolt_per_K": {"a": {"300 K": [-210, -68, null, null], "600 K": [-298, -126, null, null], "900 K": [-354, -173, -60, null]}, "b": {"300 K": [null, -69, null, null], "600 K": [-299, -128, null, null], "900 K": [-356, -175, -62, null]}, "c": {"300 K": [-211, -69, null, null], "600 K": [-300, -128, null, null], "900 K": [-357, -176, -62, null]}}, "conductivity_over_relaxation_time_1e18_per_ohm_m_s": {"300 K": [0.25, 2.2, null, null], "600 K": [0.23, 2.1, null, null], "900 K": [0.21, 1.9, 13, null]}, "conductivity_over_relaxation_time_by_axis_1e18_per_ohm_m_s": {"a": {"300 K": [0.25, 2.1, null, null], "600 K": [0.22, 2.0, null, null], "900 K": [0.2, 1.9, 12, null]}, "b": {"300 K": [null, 2.1, null, null], "600 K": [0.22, 2.0, null, null], "900 K": [0.2, 1.8, 12, null]}, "c": {"300 K": [0.27, 2.4, null, null], "600 K": [0.24, 2.2, null, null], "900 K": [0.22, 2.1, 14, null]}}, "undoped_seebeck_coefficient_microvolt_per_K": {"600 K": -664, "900 K": -453}, "undoped_seebeck_coefficient_with_scattering_by_density_of_states_microvolt_per_K": {"600 K": -834, "900 K": -550}, "undoped_seebeck_coefficient_by_axis_microvolt_per_K": {"a": {"600 K": -587, "900 K": -417}, "b": {"600 K": -699, "900 K": -470}, "c": {"600 K": -709, "900 K": -471}}, "undoped_conductivity_over_relaxation_time_1e18_per_ohm_m_s": {"600 K": 0.00023, "900 K": 0.011}, "undoped_conductivity_over_relaxation_time_by_axis_1e18_per_ohm_m_s": {"a": {"600 K": 0.00023, "900 K": 0.011}, "b": {"600 K": 0.00021, "900 K": 0.01}, "c": {"600 K": 0.00024, "900 K": 0.011}}, "undoped_carriers_of_each_sign_per_cm3": {"600 K": 880000000000000.0, "900 K": 4.6e+16}, "fermi_level_above_the_conduction_band_bottom_eV": {"300 K": [0.01, 0.15, null, null], "600 K": [-0.04, 0.13, null, null], "900 K": [-0.12, 0.09, 0.5, null]}, "conductivity_mass_in_electron_masses": {"300 K": [0.11, 0.13, null, null], "600 K": [0.12, 0.14, null, null], "900 K": [0.14, 0.15, 0.22, null]}, "seebeck_mass_in_electron_masses": {"300 K": [0.11, 0.11, null, null], "600 K": [0.11, 0.11, null, null], "900 K": [0.11, 0.12, 0.15, null]}, "highest_power_factor_over_relaxation_time_1e10_W_per_m_K2_s": {"300 K": 1.3, "600 K": 3.4, "900 K": 6.1}, "doping_at_that_power_factor_per_cm3": {"300 K": 3e+18, "600 K": 8e+18, "900 K": 2e+19}, "seebeck_coefficient_at_that_power_factor_microvolt_per_K": {"300 K": -136, "600 K": -140, "900 K": -135}, "gap_of_these_bands_eV": 0.99}, "structure": {"cell": {"a": 7.324, "b": 8.603, "c": 7.016}, "sites": [["Ag", "4a", 0.092, 0.1224, 0], ["In", "4a", 0.0772, 0.6256, 0.0053], ["Se", "4a", 0.072, 0.626, 0.6342], ["Se", "4a", 0.0867, 0.1253, 0.6249]], "relaxed_in": "r²SCAN+rVV10", "starting_structure": "a calculated one from the Open Quantum Materials Database"}, "ground_state": {"method": "r²SCAN+rVV10", "program": "dft", "energy_above_hull_meV_per_atom": 0, "magnetic_order": "none"}, "notes_on_the_results": {"notes": ["The bands are r²SCAN's, corrected by a fit to HSE06's own levels at 35 k-points. Near the edges the fit misses a point that is left out of it by about 3 meV, on average.", "The bands have a gap of 0.99 eV, against a gap of 0.48 eV in r²SCAN with spin–orbit coupling. HSE06 was made self-consistent on a thin k-mesh, which can widen a narrow gap by about 0.05 eV.", "Within 0.3 eV of their bottom, the conduction bands have minima at Γ (one valley).", "The sums count the calculated bands' states within 1.2 eV of the band edges, with BoltzTraP2's limit on the Fermi function's argument (fd._FD_XMAX) set to 60. For the second set, our script finds the mean squared velocity at each energy in bins of 0.005 meV, on up to eight randomly shifted k-meshes.", "BoltzTraP2 interpolated the bands from 437 k-points that symmetry leaves distinct, and misses further points near the edges by about 1 meV. The crystal's lattice planes lie up to 8.6 Å apart, so each k-point near a band edge was put on a line of 12 across the zone, at right angles to those planes. As a check, the sums were repeated with lines of half as many, and with a Fourier series that is smoother from one line to the next, each time with other random shifts. That changes the given tables of Seebeck coefficients and conductivities by 5% or less, with a coefficient's size taken as at least 86 μV/K and at most 500. Any that it changes by over 5%, or doesn't give, is null, as is an axis's coefficient wherever its conductivity is. So is any mass or power factor that rests on one, or itself changes by over 10%, or whose best doping isn't settled.", "The undoped values hang on the gap, and the coefficient above all on the assumption that electrons and holes have the same relaxation time. At 600 and 900 K they hold only for a perfect crystal, since a real one's defects can outnumber so few carriers. At 300 K so few carriers cross the gap that they aren't given.", "A Seebeck coefficient is also null where the Fermi level would lie over 0.5 eV beyond the gap, which wasn't calculated."]}, "run_times": {"this_property": ["r²SCAN single point, 2 runs (16 atoms): 23 s (24 k-points) and 68 s (96 k-points) on 4 vCPUs (AMD EPYC).", "r²SCAN single point with band energies (16 atoms, 54 k-points, bands at 90 k-points): 39 s on 16 vCPUs (AMD EPYC).", "r²SCAN single point with band energies (16 atoms, 54 k-points, bands at 4 k-points): 43 s on 4 vCPUs (AMD EPYC).", "r²SCAN+SOC single point with band energies, 6 runs (16 atoms, 48 k-points): from 34 s (bands at 30 k-points) to 2.0 min (bands at 49 k-points) on 16 vCPUs, summing to 7.0 min.", "Gaussian-process model of a hybrid's correction to the bands, 3 runs: 1 to 2 s each on 4 vCPUs (AMD EPYC), summing to 5 s.", "HSE06+SOC single point with band energies, 5 runs (16 atoms, 8 k-points, bands at 6 k-points, light settings): 3.8 to 8.3 min each on 32 vCPUs (Intel Xeon), summing to 29 min.", "r²SCAN+SOC single point with band energies, 6 runs (16 atoms, 48 k-points): from 1.8 min to 3.4 min (both of those: bands at 55 k-points) on 16 vCPUs (Intel Xeon), summing to 14 min.", "BoltzTraP2, band interpolation and Boltzmann transport, 3 runs (16 atoms, 16 bands): from 11 s to 18 s (both of those: 437 irreducible k-points) on 4 vCPUs (AMD EPYC), summing to 45 s.", "BoltzTraP2, band interpolation and search for valleys (16 atoms, 16 bands, 114 irreducible k-points): 5 s on 4 vCPUs (AMD EPYC).", "Together these used 21 vCPU-hours."]}}